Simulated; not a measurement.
{"formula": "RbTlNpSe3", "space_group": "P2_1/m", "property": "magnetic ordering temperature, exchange couplings and magnons", "method": {"name": "r²SCAN linear response, with a classical Monte Carlo", "program": "The DFT code and UppASD 6.0.2", "known_error": "Our tests had too few crystals with such spins to give its error."}, "notes": ["These values belong to the calculated collinear order, which may well not be the real one, and another order would have others.", "The spins are turned slightly, with all the electrons free to relax, and the energy is mapped on E = −Σ J e·e over pairs of unit vectors, so a positive J favours parallel spins.", "The response is on a k-mesh of 42 points, with 252 empty bands and a smearing of 0.05 eV.", "The Curie–Weiss temperature is much rougher than an ordering temperature, and can have the wrong sign where couplings compete.", "With the same couplings, quantum spins S would have mean-field and Curie–Weiss temperatures (S + 1)/S times as large as these classical ones.", "The remaining notes are on the crystal's structure and ground state.", "A partly filled 5f shell has several states in r²SCAN, and a calculation can end in one that is up to 0.1 eV per atom above the lowest, with another gap and another ranking of the magnetic orders.", "The ground state's moments on neptunium are the spins alone, without the orbital moments that spin–orbit coupling brings. The real moments on neptunium, and their order, may be quite different, or they may vanish.", "r²SCAN puts the filled 5f levels of neptunium too high and the empty ones too low, so the real gap may be much wider than r²SCAN's.", "The ground state's band edges weren't searched for again with spin–orbit coupling, so its gap with that may be too wide. The ground state's two gaps alone don't show whether spin–orbit coupling has inverted the bands.", "With spin–orbit coupling a gap in r²SCAN+rVV10 is usually too narrow, unless the bands are inverted, so it needn't be nearer the real one than the gap without.", "r²SCAN+rVV10 can choose the wrong magnetic order, or give one to a crystal that really has none."], "caution": "Some of these results are doubtful; see the notes after them.", "structure": {"cell": {"a": 8.519, "b": 4.266, "c": 10.568, "beta": 95.37}, "sites": [["Rb", "2e", 0.0908, 0.25, 0.1798], ["Tl", "2e", 0.7575, 0.25, 0.5024], ["Np", "2e", 0.4118, 0.25, 0.8307], ["Se", "2e", 0.1381, 0.25, 0.6787], ["Se", "2e", 0.4695, 0.25, 0.3071], ["Se", "2e", 0.6956, 0.25, 0.0089]], "relaxed_in": "r²SCAN+rVV10", "starting_structure": "a calculated one from the Alexandria database"}, "values": {"neel_temperature_K": null}, "ground_state": {"method": "r²SCAN+rVV10", "program": "dft", "energy_above_hull_meV_per_atom": 7, "magnetic_order": "antiferromagnetic", "kind_of_order_is_decided_in_this_method": false}, "notes_on_the_results": {"notes": ["Because of the f moments of Np, none of the figures below is given as a value.", "In this calculation it is an insulator. Its spins are Np 3.00 μB, with what they induce around them. Spin–orbit coupling is left out, and the functional describes the f moments of Np badly, so what follows may be far from the truth.", "The chief couplings in meV, each with the first atom's number of such neighbours and how their spins lie: Np–Np +2.46 (2 at 4.27 Å, parallel), +4.04 (2 at 4.31 Å, opposed), −0.14 (2 at 7.59 Å, opposed), −0.08 (4 at 9.53 Å, opposed).", "All of one atom's couplings add up to: Np −3.00 meV. In such a sum each counts as positive where it favours this order. The model fades them out between 7 and 14 Å, and each sum is of the faded ones, though the chief couplings are given whole. In the model, parallel spins lie 7.7 meV per spin below this order, with the structure held.", "Cooled in UppASD, the model ends in another collinear order, 8.1 meV per spin below this order. In that state the Np–Np pairs at 4.31 Å that are opposed in this order have a mean cosine of +1.00, and the Np–Np pairs at 7.42 Å that are opposed in this order have a mean cosine of +1.00.", "In a classical Monte Carlo (UppASD) the cooled state orders at 14 K, against 51 K in mean field. That state isn't the collinear order that was calculated. Couplings from small turns may not hold so far from the calculated order, so they suggest only that turning some spins would lower it. Its couplings of over a twentieth of the strongest join the spins only into chains. The Monte Carlo's figure then rests on what little holds the order together, and on the shape of the sample that was simulated, so it isn't given as a value. Whether and where the real crystal orders would also depend on quantum fluctuations and on the anisotropy, which is left out. The Curie–Weiss temperature is +48 K for these classical spins.", "In our tests this response put near neighbours' couplings up to about 4 meV too far in favour of the order that it started from. With couplings as weak as these, that can decide whether the order is stable, and raise its temperature and its magnons' energies and speeds.", "The remaining notes are on the crystal's structure and ground state.", "The magnetic order is undecided, since the lowest states are too close to rank with confidence.", "The gap depends on the order: in r²SCAN+rVV10 and on the same k-points, another state, with a net moment of 0.8 μB per formula unit, has a gap that is 0.08 eV narrower."]}, "run_times": {"this_property": ["r²SCAN single point (24 atoms, 24 k-points, spin-polarised, light settings): 1.9 min on 16 vCPUs (Intel Xeon).", "r²SCAN single point with exchange couplings (24 atoms, 42 k-points, spin-polarised): 12 min on 32 vCPUs (AMD EPYC).", "UppASD, classical Heisenberg Monte Carlo temperature scan with the model's ground state (4 spins and 120 couplings per cell, supercells of some thousands of spins): 47 s on 16 vCPUs (AMD EPYC).", "Together these used 7.4 vCPU-hours."]}}